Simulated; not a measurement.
{"formula": "CsLiIn2I8", "space_group": "P-3", "property": "relaxed structure and formation energy", "method": {"name": "r²SCAN+rVV10", "program": "our DFT code"}, "notes": ["A learned potential took the relaxation's first steps, and DFT finished it. No distortion of lower symmetry was looked for, except any that an order of spins or orbitals brings, so the crystal may be unstable against one.", "The values with spin–orbit coupling rest on a further run, with no atom moved. All the others leave it out. In our tests on six compounds, our DFT code and VASP differed by 0.01 eV per atom on average in the coupling's effect on the formation energy.", "The hull is built from a list of measured and predicted phases of these elements, in the same method. Most of those were relaxed by a learned potential and then loosely by DFT, which in a few left the potential's cell as it was.", "A label such as I1 counts that element's sites, in the structure's order.", "The formation energy is relative to bcc Cs, bcc Li, fcc In and solid I₂.", "Our list of phases has no other structure of this formula, so none was compared.", "The gap of a halide in r²SCAN+rVV10 is typically 25 to 35% too narrow, by our tests.", "With spin–orbit coupling a gap in r²SCAN+rVV10 is usually too narrow, so it needn't be nearer the real one than the gap without."], "values": {"formation_energy_eV_per_atom": -0.965, "energy_above_hull_meV_per_atom": 0, "cohesive_energy_eV_per_atom": 2.57, "band_gap_eV": 2.81, "gap_is_direct": false, "least_direct_gap_eV": 2.85, "density_g_per_cm3": 4.65, "volume_Å3_per_atom": 41.23, "magnetic_order": "none", "formation_energy_with_spin_orbit_eV_per_atom": -0.954, "band_gap_with_spin_orbit_eV": 2.54, "least_direct_gap_with_spin_orbit_eV": 2.54, "dimensions_of_bonding": 3, "is_polar": false, "nearest_neighbours_Å": {"In–I": 2.73, "Li–I": 2.96, "Cs–I": 4.22}, "neighbours": {"Cs": "12 I (6 at 4.22 and 6 at 4.27 Å) [CsI₁₂ cuboctahedron]", "Li": "6 I at 2.96 Å [LiI₆ octahedron]", "In": "4 I (1 at 2.73 and 3 at 2.74 Å) [InI₄ tetrahedron]", "I1": "1 In at 2.73 Å and 3 Cs at 4.27 Å", "I2": "1 In at 2.74 Å, 1 Li at 2.96 Å and 1 Cs at 4.22 Å"}, "lowest_mixture_of_other_formulas": [{"formula": "CsInI4", "space_group": "P2_1/c", "share_of_atoms": 0.5, "formation_energy_eV_per_atom": -1.058, "structure_is_from": "the Materials Project"}, {"formula": "LiInI4", "space_group": "P2_1/c", "share_of_atoms": 0.5, "formation_energy_eV_per_atom": -0.865, "structure_is_from": "the Materials Project"}], "energy_above_that_mixture_meV_per_atom": -3}, "structure": {"cell": {"a": 7.394, "c": 10.451}, "sites": [["Cs", "1a", 0, 0, 0], ["Li", "1b", 0, 0, 0.5], ["In", "2d", "1/3", "2/3", 0.2573], ["I", "2d", "1/3", "2/3", -0.0039], ["I", "6g", 0.022, 0.334, 0.6676]], "relaxed_in": "r²SCAN+rVV10", "before_relaxation": {"source": "a calculated one from the Alexandria database", "space_group": "P-3", "cell": {"a": 7.633, "c": 10.864}, "sites": [["Cs", "1a", 0, 0, 0], ["Li", "1b", 0, 0, 0.5], ["In", "2d", "1/3", "2/3", 0.2594], ["I", "2d", "1/3", "2/3", 0.0048], ["I", "6g", 0.0085, 0.3207, 0.6688]]}}, "notes_on_the_results": {"notes": ["Through its 6 I, Li shares corners with 6 In. Through its 4 I, In shares corners with 3 Li. That count leaves out Cs.", "The relaxed crystal is itself among the listed phases, one from Alexandria.", "No moments survive from a start with parallel spins.", "The band gap is indirect, from M to Γ. The least direct gap lies at Γ."], "on_the_method": {"known_error": "On compounds with a large volume per atom in our tests, it missed measured formation enthalpies by 0.06 eV per atom and volumes by 1.7% on average. Its competing phases and elements may have used any of our builds. Put on one zero, their energies agreed within 0.13 meV per atom in nine of ten, but about one magnetic run in fifty ended in another state."}}, "run_times": {"relaxation_and_ground_state": ["The learned potential PET-MAD, first guess at the structure, which DFT may not use (12 atoms): 11 s on 4 vCPUs (Intel Xeon).", "Our DFT code, r²SCAN+rVV10 single point, 2 runs (12 atoms, 18 k-points): 16 s and 22 s (spin-polarised) on 4 vCPUs (Intel Xeon).", "Our DFT code, r²SCAN+rVV10 relaxation, 2 runs (12 atoms): 7 s (81 k-points, 2 steps) and 13 s (18 k-points, 7 steps) on 16 vCPUs (Intel Xeon).", "Our DFT code, r²SCAN+rVV10 single point with band energies, 2 runs (12 atoms, 18 k-points): 8 s (bands at 49 k-points) and 14 s (bands at 44 k-points) on 16 vCPUs (Intel Xeon).", "Our DFT code, r²SCAN+rVV10+SOC single point with band energies, 2 runs (12 atoms, 18 k-points): 9 s (bands at 7 k-points) and 17 s (with a search for the band edges over many further k-points) on 16 vCPUs.", "Together these used 21 vCPU-minutes."]}}